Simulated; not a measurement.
{"formula": "BaMg2Ir2", "space_group": "I4/mmm", "property": "orbital make-up of the electronic states", "method": {"name": "r²SCAN, with Löwdin's projections of the states", "program": "our DFT code", "known_error": "In our tests on 61 crystals, our DFT code and VASP agreed within 0.05 eV on a centre and 1 point on a share nine times in ten, but another choice of orbitals often changes a share by 10 to 60% of itself, and typically moves a centre by 0.1 eV, or by 0.3 for an early metal's d and 0.7 for a metal's p."}, "notes": ["Our DFT code projects the states on free atoms' orbitals, made orthogonal by Löwdin's method, and our own script averages over energy, so counts and shares are approximate.", "A shell's centre is the mean energy of the middle 80% of its filled states, over all its element's atoms, and its marks are the means around their 10% and 90% points. Its count includes its share of the bonds, so a formally empty shell has one too.", "Energies are from the Fermi level, and states are counted down to −12 eV, or −17 for Ba 5p. A shell may have gaps between its marks, so its centre is a mean and needn't be a level. Weight in a distant band can pull a mark far out, and the centre too.", "Densities of states are of both spins, and are converged to about 5%, except beside narrow peaks and in dips. Those at the Fermi level are averaged over about 0.1 eV, so beside a steep edge they take in its tail.", "The rest of the states lies in shells that aren't named, such as most elements' outer s, or in no orbital, as between the atoms. Most metals' empty p shells aren't projected on, so their neighbours' counts and shares take in part of that weight.", "The empty d shell of Ba is projected on for the shares, and not for the counts.", "The d shell of Ba is wide enough to take in part of the neighbours' states, so its weight at the Fermi level can be too high.", "These states are calculated without spin–orbit coupling, which would split Ba 5p and Ir 5d."], "structure": {"cell": {"a": 4.478, "c": 11.041}, "sites": [["Ba", "2a", 0, 0, 0], ["Mg", "4d", 0, 0.5, 0.25], ["Ir", "4e", 0, 0, 0.3893]], "relaxed_in": "r²SCAN", "starting_structure": "a calculated one from the Open Quantum Materials Database"}, "values": {"filled_shells": {"Ba 5p": {"electrons_per_atom": 6.0, "centre_eV": -12.83, "lower_mark_eV": -13.0, "upper_mark_eV": -12.3}, "Ir 5d": {"electrons_per_atom": 8.6, "centre_eV": -1.87, "lower_mark_eV": -3.3, "upper_mark_eV": -0.6}}, "states_at_the_fermi_level_per_eV_per_atom": 0.16, "mean_states_per_eV_per_atom_in_ranges_from_the_fermi_level": {"−1.5 to 0 eV": 1.14, "−0.3 to 0 eV": 0.3, "0 to 0.3 eV": 0.25, "0 to 1.5 eV": 0.36}, "shares_at_the_fermi_level_percent": {"Ir 5d": 68, "Ba 5d": 6, "the rest": 26}, "states_at_the_fermi_level_per_eV_per_atom_of_its_element": {"Ba 5d": 0.049, "Ir 5d": 0.27}}, "ground_state": {"method": "r²SCAN", "program": "our DFT code", "energy_above_hull_meV_per_atom": 72, "magnetic_order": "none"}, "notes_on_the_results": {"notes": ["Within 1.5 eV of the Fermi level the density of states, per eV and atom and averaged over about 0.1 eV, is highest (2.07) at the lower end of that range. Within 1.5 eV of the Fermi level it is lowest (0.14) at −0.05 eV.", "The remaining notes are on the crystal's structure and ground state.", "Spin–orbit coupling takes the ground state's density of states at the Fermi level from 0.16 to 0.20 per eV per atom."]}, "run_times": {"this_property": ["Our DFT code, r²SCAN single point with density of states, 2 runs (5 atoms, 9×9×9 k-mesh, 16×16×16 k-mesh for the density of states): 19 to 31 s each on 4 vCPUs (AMD EPYC).", "Of these, the runs added for the analysis of the shells (methods run: r²SCAN) used 2.1 vCPU-minutes.", "Of these, the runs added for the analysis of the Fermi level (methods run: r²SCAN) used 76 vCPU-seconds.", "A calculation may also rest on runs that weren't added for it."]}}